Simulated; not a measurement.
{"formula": "VO(SO4)", "space_group": "Pnma", "property": "magnetic ordering temperature, exchange couplings and magnons", "method": {"name": "r²SCAN+U (U = 1 eV on V) fit to collinear orders' energies, with a classical Monte Carlo", "program": "The DFT code and UppASD 6.0.2", "known_error": "On oxides and fluorides with a U it was mostly too low, and came within a quarter of the measured ordering temperature for 7 of 9 in our first test but only 1 of 11 in a second, where it gave 0.1 to 2 times the measured one, and it was far too high for a ferromagnetic iodide."}, "notes": ["The couplings are from the energies of collinear orders, with the relaxed crystal held. 15 runs were made, in cells of up to 56 atoms. The k-meshes have 16 to 36 points.", "The magnons are from linear spin-wave theory without anisotropy.", "The Curie–Weiss temperature is much rougher than an ordering temperature, and can have the wrong sign where couplings compete.", "A coupling's neighbours are the number of such pairs that an atom of its first site has, on average.", "With the same couplings, quantum spins S would have mean-field and Curie–Weiss temperatures (S + 1)/S times as large as these classical ones.", "With a U the couplings and magnons may still be too strong. Classical spins order too low, which can hide that in the temperature.", "The remaining notes are on the crystal's structure and ground state.", "r²SCAN+U can choose the wrong magnetic order, or give one to a crystal that really has none.", "A U can give moments to a compound with one d electron that really has none, as it does the metal SrVO₃, and VO₂, whose ions really pair."], "values": {"neel_temperature_K": 6.1, "mean_field_temperature_K": 13, "curie_weiss_temperature_K": -6.9, "model_keeps_the_order": true, "magnon_bandwidth_meV": 8.2, "fastest_magnon_speed_km_per_s": 2.0, "slowest_magnon_speed_km_per_s": 1.0, "mean_spins_with_what_they_induce_μB": {"V": 1.0}, "chief_couplings": [{"pair": "V–V", "distance_Å": 3.63, "neighbours": 2, "spins": "parallel", "J_meV": 0.49}, {"pair": "V–V", "distance_Å": 4.95, "neighbours": 4, "spins": "opposed", "J_meV": 0.03}, {"pair": "V–V", "distance_Å": 5.17, "neighbours": 2, "spins": "opposed", "J_meV": -1.38}, {"pair": "V–V", "distance_Å": 6.3, "neighbours": 2, "spins": "parallel", "J_meV": -0.11}, {"pair": "V–V", "distance_Å": 6.72, "neighbours": 2, "spins": "opposed", "J_meV": 0.01}, {"pair": "V–V", "distance_Å": 6.98, "neighbours": 2, "spins": "opposed", "J_meV": 0.04}]}, "measured": ["Measured: Néel temperature 25 K (β)."], "structure": {"cell": {"a": 7.249, "b": 6.299, "c": 7.215}, "sites": [["V", "4c", 0.1624, 0.25, 0.2328], ["S", "4c", 0.3751, 0.25, 0.6283], ["O", "4c", 0.0474, 0.25, 0.9814], ["O", "4c", 0.2113, 0.25, 0.5072], ["O", "4c", 0.3781, 0.25, 0.1785], ["O", "8d", 0.1271, 0.564, 0.2517]], "relaxed_in": "r²SCAN+U (U = 1 eV on V)", "starting_structure": "a measured one from the Crystallography Open Database"}, "ground_state": {"method": "r²SCAN+U", "program": "dft", "energy_above_hull_meV_per_atom": 0, "magnetic_order": "antiferromagnetic"}, "notes_on_the_results": {"notes": ["They are fitted to E = −Σ J e·e over pairs of unit vectors, so a positive J favours parallel spins. There are 7 couplings, out to 7.0 Å, which take in those of longer bonds. Of the couplings, 1 is too small to tell from none, and taken as none. The fit misses the energies by 0.01 meV per spin, where those energies span 3.6 meV per spin.", "All of one atom's couplings add up to: V +3.33 meV. In such a sum each counts as positive where it favours this order. In the model, parallel spins lie 2.6 meV per spin above this order, with the structure held.", "In the model this order is stable against every small turn, so no spiral, canting or other order lies lower."]}, "run_times": {"this_property": ["r²SCAN+U single point, 3 runs (28 atoms, 36 k-points, spin-polarised): 21 to 35 s each on 4 vCPUs (AMD EPYC), summing to 89 s.", "r²SCAN+U single point, 12 runs (spin-polarised): from 7 s (28 atoms, 36 k-points) to 45 s (56 atoms, 18 k-points) on 16 vCPUs, summing to 3.9 min.", "UppASD, classical Heisenberg Monte Carlo temperature scan with the model's ground state and spin waves (4 spins and 28 couplings per cell, supercells of some thousands of spins): 20 s on 16 vCPUs (AMD EPYC).", "Together these used 73 vCPU-minutes."]}}